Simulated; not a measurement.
{"what": "the Sb 3d, Si 2p, Hf 4f and O 1s XPS lines at a defect", "defect": "a dangling bond on Si, backed by three Si", "passivant": "Sb in place of the Si", "place": "0.7 Å into the Si from interface 2, the lower (001) face of Si under HfO₂", "stack": "HfO₂ on Si(001)", "series": ["XPS lines: one dangling bond's passivants (at H124, a dangling bond on Si, backed by three Si) in a stack of HfO₂ on Si(001), by the passivant", "XPS lines: Sb in place of the Si on the dangling bonds in a stack of HfO₂ on Si(001)"], "model": "The clean cell has 237 atoms and is 10.9 × 10.9 Å in the plane. It repeats 17 Å of Si and 14 Å of amorphous HfO₂, with no vacuum. The cell is a periodic stack of 17 Å of Si(001), at its own r²SCAN lattice in the plane, and 14 Å of amorphous HfO₂, of about 10.0 g/cm³. The channel's two faces have 24 Si–O and 4 Si–H bonds, and 2 Si–Si between their own atoms. The film has just enough oxygen to close every shell. The learned potentials NEP89 and PET-MAD melted the film and cooled it over about 160 ps, with restraints that kept the faces' chosen bonds, the layers and a small dipole, and kept it from crystallising. It was chosen from several such quenches for a clean gap and a weak field in the channel, in r²SCAN. r²SCAN made and undid 24 defects in it, to let it settle, and relaxed its atoms and its period. A real interface has many local structures, and this is only one model.", "method": "XPS binding energies by ΔSCF in VASP 6.6.1, with plane waves to 420 eV and PAW potentials, in the screened hybrid HSE06, the meta-GGA r²SCAN and the GGA PBEsol, each self-consistent. A binding energy is the total energy with one core electron taken from one atom, less the ground state's, with the atoms held. The valence electrons relax about the hole. The hole is spherical and has no spin, and the other core electrons are frozen, so there are no multiplets, spin–orbit splittings, satellites or widths. The structures were relaxed beforehand in our DFT code's HSE06. The runs have the one k-point (¼, ¼, ¼). The electron leaves the cell, and the hole's periodic images are removed by this study's own solution of Komsa and Pasquarello's model, with the layers' calculated optical permittivities. That leaves a lone hole at its nearest interface, with the thick layer on each side going on for ever, and with any layer of under 8.5 Å between them as it is. No layer has free carriers. The defect has the lowest form that a search found near its site, from starts that were built by rule or proposed by learned potentials. It's named as it was built, and its bonds show what it became. Only a few of the added and near atoms have a hole. Most near ones were picked for a bond to an added atom or for the largest change of their potential in our DFT code, so they aren't typical. Each charge has the spin that a search for lower electronic states found in our DFT code, and keeps it with the hole. Of the charges that stayed at the defect, those given are up to three that HSE06 has lowest as the Fermi level crosses the gap of Si, with the one at its top, and the neutral one of a bare O vacancy. None under −4 was tried, and those over +4 only for some impurities and added protons. The defect's own images are removed by that model too, with static permittivities, and its cell is lined up with the clean stack at the far atoms. The PAW files are H, Hf_sv_GW, O, Sb_d_GW and Si_GW. VASP's warning from BRMIX comes once, as a charged cell's run starts from neutral atoms' densities, and is harmless there. Where mixing didn't settle, a run went on by direct minimisation, and any error from FEXCP is that first try's.", "known_errors": "Against measurements, this study's HSE06 values (r²SCAN's at metals) were off on average by 0.32 eV (28.4%) in 55 shifts of atoms at interfaces or defects (with the right sign in 50 of the 51 of 0.3 eV or more), 0.33 eV (12.1%) in 16 shifts between layers (with the right sign in 16 of the 16 of 0.3 eV or more) and 0.42 eV (42% of a typical shift of 1 eV) in 38 lines counted from another element's or from a metal's Fermi level. Our marks are 25% with nine right signs in ten for each of the first two groups, and 0.5 eV for the third. By those, the first misses. Without GeO₂'s values, whose miss led us to change Ge's PAW file, the first group was 0.29 eV (26.6%) off, and the first misses. 49 more measured values have no calculated one. A measured peak's assignment to a bonding is itself often inferred, and some were measured on another shell, as Ga's and Ge's 3d. Of the shifts in the first two groups, Si's 36 were 0.20 eV (10.8%) off; O's 12 were 0.50 eV (32.1%) off. As a test of the frozen core, HSE06's shifts between gas molecules were set against all-electron ΔSCF in PySCF: Sb 3d was, in one shift, 0.10 eV (3%) too large; Si 2p was, on average over 5 shifts, 0.26 eV (12%) too large; Hf 4f was, on average over 3 shifts, 0.29 eV (21%) too large; O 1s was, on average over 15 shifts, 0.02 eV (1%) off. In r²SCAN, a cell of twice the area moved six shifts in three clean stacks by up to 0.04 eV (4% of a shift of 1 eV), and a 4 × 4 mesh of k-points by up to 0.01. A shift between two layers includes this model's interface dipole. Its error can only be judged from the band offsets, which have the functional's own error too. In our DFT code's HSE06 its barrier for holes from Si into amorphous HfO₂, as a mean over its interfaces, is 0.20 eV (8%) under the median of 6 laboratories' measurements, which span 0.6 eV. Over this study's defects the size checks average 0.02, 0.03 and 0.07 eV at charges 0, ±1 and ±2 (about 9, 3 and 6% of the initial-state changes), though far-reaching forms have none. At ±3 and ±4, where few have one, the correction for the defect's images averages 0.4 eV (25%). No higher charge has one, so those are the least sure. ", "notes": ["A hole and its periodic images can pull an empty level under the filled ones, and the lowest state then has electrons in that level, which sudden photoemission need not put there. Where that happened or was likely, or the run didn't settle, the value is instead that of the state which direct minimisation reaches from the ground state's orbitals, with no empty bands, of which VASP warns. That is so in r²SCAN and PBEsol for Hf215 in the clean stack, Hf235 in the clean stack and Hf169 in the clean stack.", "No value is given where the hole pulls an empty level under the filled ones, and draws electrons into it, which sudden photoemission need not do. That is so in PBEsol for Hf169 in charge 0."], "conventions": "A shift is positive where the binding energy is higher, and counts from a layer's mean line in the clean stack: Si 2p from that of the Si and Hf 4f and O 1s from that of the amorphous HfO₂. A mean line is that of the layer's regular inner atoms, with their mean initial state and the mean screening of up to three of them. A shift's initial-state part is that of the core's Kohn–Sham level in the ground state, and its final-state part is the rest, which comes from how the hole is screened. Each binding energy is calculated as a difference from the same line in a gas, and put on an absolute scale by the measured Si 2p at 107.3 eV in SiH₄ (as given in Ozaki, arXiv:1607.05544, 2016) and O 1s at 539.9 eV in H₂O (as given in Huang, J. Chem. Theory Comput., 20, 7990, 2024). A shift uses no measured value. The valence edge of Si is its bulk's, at the layer's middle in the clean stack, in each functional's own bands, and a crystal's includes spin–orbit coupling. Its distance from this cell's last filled level is our DFT code's, with r²SCAN's for PBEsol. A measurement from the Fermi level is higher by that level's height over the edge. An IAO charge is an atom's charge in our DFT code's intrinsic atomic orbitals, in HSE06, without the hole. Atoms keep their numbers in the clean stack. A depth counts from the plane that divides two layers, which an interface's own atoms can lie on either side of. Interface 1 is the upper (001) face of Si under HfO₂. Interface 2 is the lower (001) face of Si under HfO₂. Added atoms follow the last. A change is an atom's binding energy with the defect, less its own in the clean stack. Places in Å count from the defect's centre, with z across the layers.", "mean_lines_of_the_clean_stack": [{"line": "Si 2p", "layer": "Si", "inner_atoms": 72, "of_which_a_hole_counts_in_the_mean": 1, "shift_eV": "the zero", "Si 2p binding energy from the valence edge of Si, eV": {"HSE06": 99.17, "r²SCAN": 99.31, "PBEsol": 99.63}, "standard_deviation_of_their_initial_state_shifts_in_PBEsol_eV": 0.08, "slope_of_the_layer's_initial_state_shifts_along_z_in_PBEsol_eV_per_nm": 0.1, "part of the line that is screening by the other layers, in the continuum model, eV": 0.02}, {"line": "Hf 4f", "layer": "amorphous HfO₂", "inner_atoms": 27, "of_which_a_hole_counts_in_the_mean": 3, "shift_eV": "the zero", "Hf 4f binding energy from the valence edge of Si, less that of gaseous HfF₄ from the vacuum, eV": {"HSE06": -9.03, "r²SCAN": -8.69, "PBEsol": -8.5}, "standard_deviation_of_their_initial_state_shifts_in_PBEsol_eV": 0.25, "slope_of_the_layer's_initial_state_shifts_along_z_in_PBEsol_eV_per_nm": 0.28, "part of the line that is screening by the other layers, in the continuum model, eV": -0.06}, {"line": "O 1s", "layer": "amorphous HfO₂", "inner_atoms": 57, "of_which_a_hole_counts_in_the_mean": 3, "shift_eV": "the zero", "O 1s binding energy from the valence edge of Si, eV": {"HSE06": 529.99, "r²SCAN": 530.26, "PBEsol": 530.58}, "standard_deviation_of_their_initial_state_shifts_in_PBEsol_eV": 0.27, "slope_of_the_layer's_initial_state_shifts_along_z_in_PBEsol_eV_per_nm": 0.28, "part of the line that is screening by the other layers, in the continuum model, eV": -0.06}], "the_same_atoms_in_the_clean_stack": [{"atom": "Si14", "place": "1.9 Å into the Si from interface 2", "bonds_angstrom": {"Si3": 2.328, "Si24": 2.349, "Si17": 2.351, "Si6": 2.356}, "iao_charge": -0.1, "Si 2p shift, eV": {"HSE06": -0.25, "r²SCAN": -0.25, "PBEsol": -0.24}, "parts_of_PBEsol's_shift_eV": {"initial_state": -0.29, "final_state": 0.05}}, {"atom": "Hf169", "place": "2.4 Å into the amorphous HfO₂ from interface 2", "bonds_angstrom": {"O131": 1.947, "O225": 2.001, "O158": 2.064, "O152": 2.068, "O123": 2.172}, "iao_charge": 1.55, "Hf 4f shift, eV": {"HSE06": 0.24, "r²SCAN": 0.16, "PBEsol": 0.11}, "parts_of_PBEsol's_shift_eV": {"initial_state": 0.31, "final_state": -0.2}}, {"atom": "O158", "place": "2.9 Å into the amorphous HfO₂ from interface 2", "bonds_angstrom": {"Hf169": 2.064, "Hf147": 2.239, "Hf143": 2.356, "Hf215": 2.414}, "iao_charge": -0.84, "O 1s shift, eV": {"HSE06": 0.0, "r²SCAN": -0.01, "PBEsol": -0.02}, "parts_of_PBEsol's_shift_eV": {"initial_state": 0.16, "final_state": -0.18}}], "with_the_defect": [{"charge": "0", "net_spin_moment_mu_B": 0, "Fermi levels at which our DFT code's HSE06 has it lowest of the charges that stayed at the defect, in eV over the valence edge of Si where that layer comes nearest, in a gap of 1.13 eV": [0.0, 1.13], "place": "0.3 Å into the Si from interface 2", "new_bonds_angstrom": {"Si7–Sb238": 2.65, "Si13–Sb238": 2.55, "Si14–Sb238": 2.6, "Hf169–Sb238": 3.34}, "atoms_with_a_hole": [{"atom": "Sb238", "which": "added", "place": "0.3 Å into the Si from interface 2", "bonds_angstrom": {"Si13": 2.553, "Si14": 2.599, "Si7": 2.649, "Hf169": 3.344}, "iao_charge": -0.06, "Sb 3d binding energy from the valence edge of Si, less that of gaseous SbH₃ from the vacuum, eV": {"HSE06": -7.99, "r²SCAN": -7.8, "PBEsol": -7.59}}, {"atom": "Si14", "which": "bonded to the added Sb", "place": "1.9 Å into the Si from interface 2", "bonds_angstrom": {"Si3": 2.322, "Si24": 2.341, "Si17": 2.349, "Sb238": 2.599}, "iao_charge": -0.07, "Si 2p shift, eV": {"HSE06": 0.01, "r²SCAN": -0.01, "PBEsol": -0.02}, "parts_of_PBEsol's_shift_eV": {"initial_state": 0.01, "final_state": -0.03}, "change_eV": {"HSE06": 0.26, "r²SCAN": 0.24, "PBEsol": 0.22}, "parts_of_PBEsol's_change_eV": {"initial_state": 0.29, "final_state": -0.07}}, {"atom": "Hf169", "which": "bonded to the added Sb", "place": "2.4 Å into the amorphous HfO₂ from interface 2", "bonds_angstrom": {"O131": 1.971, "O225": 1.994, "O152": 2.067, "O158": 2.072, "O123": 2.208, "Sb238": 3.344}, "iao_charge": 1.5, "Hf 4f shift, eV": {"HSE06": 0.06, "r²SCAN": 0.01}, "change_eV": {"HSE06": -0.18, "r²SCAN": -0.15}}, {"atom": "O158", "which": "4.0 Å from the defect's centre", "place": "2.9 Å into the amorphous HfO₂ from interface 2", "bonds_angstrom": {"Hf169": 2.072, "Hf147": 2.231, "Hf143": 2.353, "Hf215": 2.425}, "iao_charge": -0.84, "O 1s shift, eV": {"HSE06": -0.08, "r²SCAN": -0.09, "PBEsol": -0.08}, "parts_of_PBEsol's_shift_eV": {"initial_state": 0.13, "final_state": -0.21}, "change_eV": {"HSE06": -0.08, "r²SCAN": -0.07, "PBEsol": -0.06}, "parts_of_PBEsol's_change_eV": {"initial_state": -0.03, "final_state": -0.03}}], "near_atoms_angstrom": {"Sb238": [0.0, 0.0, 0.0], "Si13": [-1.03, -1.76, 1.53], "Si14": [1.8, 0.99, 1.59], "Si7": [-1.75, 1.96, 0.34], "O125": [-1.87, 2.44, -1.2], "Hf169": [-1.45, -1.34, -2.7], "Si21": [-2.32, -0.4, 2.93], "O137": [0.69, 1.82, -3.24], "Si24": [0.51, 2.4, 2.93], "O121": [2.65, 2.59, -1.07], "Si5": [-2.17, -3.25, 0.08], "O123": [-2.69, -2.55, -1.33], "Si3": [3.36, 2.13, 0.3], "Si10": [-3.55, 1.03, 1.57], "O158": [-2.38, 0.44, -3.21], "O225": [-0.01, -0.82, -3.97], "O152": [-0.18, -2.97, -2.82]}, "PBEsol's initial-state changes of the near atoms' lines, with no hole, eV": {"Si13 2p": 0.18, "Si14 2p": 0.29, "Si7 2p": 0.21, "O125 1s": 0.04, "Hf169 4f": -0.04, "Si21 2p": 0.03, "O137 1s": 0.0, "Si24 2p": 0.06, "O121 1s": 0.04, "Si5 2p": -0.03, "O123 1s": -0.04, "Si3 2p": 0.0, "Si10 2p": 0.06, "O158 1s": -0.03, "O225 1s": 0.0, "O152 1s": -0.02}}], "agreement_of_the_functionals_on_the_changes": {"margin": 0.1, "all methods": {"on_each_atom's_sign": {"agree": 2, "disagree": 0, "too_close_to_tell": 1}, "on_each_pair's_order": {"agree": 2, "disagree": 0, "too_close_to_tell": 1}}, "r²SCAN against HSE06": {"on_each_atom's_sign": {"agree": 2, "disagree": 0, "too_close_to_tell": 1}, "on_each_pair's_order": {"agree": 2, "disagree": 0, "too_close_to_tell": 1}, "mean_difference": 0.00667, "mean_absolute_difference_as_percent_of_the_mean_size": 11.5, "mean_absolute_difference_in_changes_between_atoms_as_percent_of_their_mean_size": 11.4}, "PBEsol against HSE06": {"on_each_atom's_sign": {"agree": 1, "disagree": 0, "too_close_to_tell": 1}, "on_each_pair's_order": {"agree": 1, "disagree": 0}, "mean_difference": -0.01, "mean_absolute_difference_as_percent_of_the_mean_size": 17.6, "mean_absolute_difference_in_changes_between_atoms_as_percent_of_their_mean_size": 17.6}}, "median minutes for one hole on 32 CPUs, with each functional starting from the last one's orbitals": {"PBEsol": 7.2, "r²SCAN": 8.3, "HSE06": 39.7}, "run_times": ["single points of the ground state in VASP, in PBEsol, then r²SCAN, then HSE06, 2 runs (236 to 237 atoms): 3,259 to 4,116 s each on 32 vCPUs (AMD EPYC).", "single points with a core hole in VASP, in PBEsol, then r²SCAN, then HSE06, 14 runs (236 to 237 atoms): 2,179 to 7,615 s each on 32 vCPUs (AMD EPYC, Intel Xeon).", "single points with a core hole and no empty bands in VASP, from PBEsol's ground state, in PBEsol, then r²SCAN, 3 runs (237 atoms): 1,049 to 1,112 s each on 32 vCPUs (AMD EPYC).", "single points with a core hole and no empty bands in VASP, from PBEsol's ground state, in PBEsol (236 atoms): 620 s on 32 vCPUs (AMD EPYC)."]}